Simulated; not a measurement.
{"formula": "Mo4O11", "space_group": "Cc", "property": "Bader charges", "method": {"name": "r²SCAN+U (U = 2.7 eV on Mo), with Bader's analysis of the density", "program": "our DFT code", "known_error": "In our tests on over 100 crystals, our DFT code's and VASP's mean charges of an element differed by 0.01 e in the median, and by about 0.3 e at most, in perchlorates, where our DFT code's match a calculation with all the electrons."}, "notes": ["Sites are numbered by element in the order of the structure's list, and are given only where an element's atoms differ by 0.05 e or more.", "A Bader charge is not an oxidation state: in a salt it's usually smaller, and in an alloy it also counts how the atoms share the space.", "Our own script averages the atoms' charges, and gives any maximum of the density on a bond between two like atoms of a non-metal or metalloid to those atoms.", "The remaining notes are on the crystal's structure and ground state.", "The gap in r²SCAN+U may be too narrow, but a U on Mo or W can also open a gap in a crystal that is really a metal.", "r²SCAN+U can choose the wrong magnetic order, or give one to a crystal that really has none.", "With a U, an order of the d orbitals can distort a crystal far more than it really does."], "structure": {"cell": {"a": 13.581, "b": 11.024, "c": 24.73, "beta": 93.73}, "sites": [["Mo", "4a", 0.0004, 0.0032, 0], ["Mo", "4a", 0, 0.4968, 0.5], ["Mo", "4a", 0.0056, 0.2441, 0.3236], ["Mo", "4a", 0.0056, 0.2527, 0.8237], ["Mo", "4a", 0.1637, 0.2468, 0.2036], ["Mo", "4a", 0.1637, 0.2542, 0.7037], ["Mo", "4a", 0.1646, 0.494, 0.3824], ["Mo", "4a", 0.1666, 0.0058, 0.8832], ["Mo", "4a", 0.1731, 0.24, 0.557], ["Mo", "4a", 0.1731, 0.2615, 0.057], ["Mo", "4a", 0.332, 0.4918, 0.266], ["Mo", "4a", 0.3335, 0.2572, 0.9378], ["Mo", "4a", 0.3336, 0.0079, 0.7662], ["Mo", "4a", 0.3336, 0.243, 0.4379], ["Mo", "4a", 0.4896, 0.0114, 0.6467], ["Mo", "4a", 0.4916, 0.4887, 0.1463], ["O", "4a", 0.0514, 0.3492, 0.1574], ["O", "4a", 0.0529, 0.1509, 0.6576], ["O", "4a", 0.0706, 0.1218, 0.8465], ["O", "4a", 0.0712, 0.3789, 0.3478], ["O", "4a", 0.0722, 0.3936, 0.6636], ["O", "4a", 0.0735, 0.1068, 0.1639], ["O", "4a", 0.0807, 0.247, 0.2561], ["O", "4a", 0.0811, 0.26, 0.7563], ["O", "4a", 0.0835, 0.0066, 0.948], ["O", "4a", 0.0828, 0.4933, 0.4483], ["O", "4a", 0.0845, 0.1308, 0.3526], ["O", "4a", 0.0849, 0.3703, 0.8538], ["O", "4a", 0.0894, 0.3566, 0.5403], ["O", "4a", 0.0907, 0.1437, 0.0394], ["O", "4a", 0.1113, 0.4008, 0.0467], ["O", "4a", 0.1124, 0.0999, 0.5459], ["O", "4a", 0.2179, 0.2471, 0.1261], ["O", "4a", 0.2181, 0.2537, 0.6261], ["O", "4a", 0.2283, 0.1206, 0.7213], ["O", "4a", 0.2291, 0.3809, 0.2198], ["O", "4a", 0.2456, 0.1332, 0.2267], ["O", "4a", 0.2465, 0.3683, 0.7253], ["O", "4a", 0.2481, 0.1451, 0.9141], ["O", "4a", 0.2491, 0.3552, 0.4131], ["O", "4a", 0.2489, 0.4942, 0.3182], ["O", "4a", 0.251, 0.0056, 0.8185], ["O", "4a", 0.2629, 0.1129, 0.42], ["O", "4a", 0.2631, 0.387, 0.9187], ["O", "4a", 0.2717, 0.2489, 0.5144], ["O", "4a", 0.2722, 0.2561, 0.0145], ["O", "4a", 0.3895, 0.0044, 0.6888], ["O", "4a", 0.3924, 0.4953, 0.1882], ["O", "4a", 0.4004, 0.3594, 0.2833], ["O", "4a", 0.4024, 0.1401, 0.783], ["O", "4a", 0.4154, 0.3941, 0.789], ["O", "4a", 0.4165, 0.1164, 0.9772], ["O", "4a", 0.417, 0.1063, 0.2887], ["O", "4a", 0.4172, 0.2438, 0.3846], ["O", "4a", 0.4168, 0.2534, 0.8845], ["O", "4a", 0.417, 0.384, 0.4771], ["O", "4a", 0.4346, 0.1312, 0.4829], ["O", "4a", 0.4348, 0.3694, 0.9824], ["O", "4a", 0.4446, 0.0021, 0.0779], ["O", "4a", 0.4468, 0.4975, 0.577]], "relaxed_in": "r²SCAN+U (U = 2.7 eV on Mo)", "starting_structure": "a measured one from the Crystallography Open Database"}, "values": {"mean_charges_e": {"Mo": 2.78, "O": -1.01}, "charges_of_unlike_sites_e": {"Mo1": 2.9, "Mo2": 2.88, "Mo3": 2.7, "Mo4": 2.7, "Mo5": 2.9, "Mo6": 2.9, "Mo7": 2.39, "Mo8": 2.38, "Mo9": 2.82, "Mo10": 2.82, "Mo11": 2.86, "Mo12": 2.86, "Mo13": 2.9, "Mo14": 2.86, "Mo15": 2.82, "Mo16": 2.82, "O1": -1.05, "O2": -1.05, "O3": -0.99, "O4": -1.02, "O5": -1.03, "O6": -1.03, "O7": -1.0, "O8": -1.0, "O9": -1.0, "O10": -0.99, "O11": -0.99, "O12": -1.02, "O13": -1.03, "O14": -1.03, "O15": -1.05, "O16": -1.06, "O17": -1.05, "O18": -1.05, "O19": -0.98, "O20": -0.98, "O21": -0.97, "O22": -0.97, "O23": -1.0, "O24": -0.99, "O25": -0.99, "O26": -0.99, "O27": -1.0, "O28": -0.99, "O29": -1.04, "O30": -1.04, "O31": -1.04, "O32": -1.02, "O33": -1.0, "O34": -1.0, "O35": -0.99, "O36": -0.98, "O37": -0.99, "O38": -1.01, "O39": -1.01, "O40": -0.98, "O41": -1.0, "O42": -0.99, "O43": -1.04, "O44": -1.05}, "mean_basin_volumes_Å3": {"Mo": 9.9, "O": 15.9}}, "ground_state": {"method": "r²SCAN+U", "program": "our DFT code", "energy_above_hull_meV_per_atom": 4, "magnetic_order": "ferrimagnetic"}, "notes_on_the_results": {"notes": ["The basins leave out 7% of the cell, where the density is under 0.001 electrons per bohr³.", "The remaining notes are on the crystal's structure and ground state.", "The crystal's structure is within 0.1 Å of space group Pc.", "The crystal's relaxation began in space group P2_1/c with 60 atoms in the primitive cell, and didn't keep that symmetry.", "Against the structure on which the magnetic orders were first compared, the lowest one's relaxation shifts atoms by up to 0.13 Å."]}, "run_times": {"this_property": ["Our DFT code, r²SCAN+U single point with Bader charges (120 atoms, 24 k-points, spin-polarised): 8.8 min on 32 vCPUs (AMD EPYC)."]}}